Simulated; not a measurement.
{"formula": "CoThI", "space_group": "P-3m1", "property": "Bader charges", "method": {"name": "r²SCAN+rVV10, with Bader's analysis of the density", "program": "our DFT code", "known_error": "In our tests on over 100 crystals, our DFT code's and VASP's mean charges of an element differed by 0.01 e in the median, and by about 0.3 e at most, in perchlorates, where our DFT code's match a calculation with all the electrons."}, "notes": ["A Bader charge is not an oxidation state: in a salt it's usually smaller, and in an alloy it also counts how the atoms share the space.", "Our own script averages the atoms' charges, and gives any maximum of the density on a bond between two like atoms of a non-metal or metalloid to those atoms.", "Electrons between the atoms, as in an electride, count as an atom's unless the density has a maximum there.", "The values leave out spin–orbit coupling.", "The remaining notes are on the crystal's structure and ground state.", "Without a U, r²SCAN+rVV10 can turn an insulating oxide or halide with moments into a metal.", "r²SCAN+rVV10 can give a metal moments that are too large, or that the real one lacks, and can choose the wrong order.", "r²SCAN puts the magnetic metals Cr, Fe and Co too low in energy beside many of their compounds, so this crystal's energy above the hull may be too high."], "caution": "The crystal's structure or ground state is in some doubt; see the notes after the results.", "structure": {"cell": {"a": 3.994, "c": 11.929}, "sites": [["Co", "2d", "1/3", "2/3", 0.0023], ["Th", "2c", 0, 0, 0.1568], ["I", "2d", "1/3", "2/3", 0.355]], "relaxed_in": "r²SCAN+rVV10", "starting_structure": "a calculated one from the Alexandria database"}, "values": {"mean_charges_e": {"Co": -0.99, "Th": 1.64, "I": -0.64}, "mean_basin_volumes_Å3": {"Co": 16.6, "Th": 23.9, "I": 41.9}}, "ground_state": {"method": "r²SCAN+rVV10", "program": "our DFT code", "energy_above_hull_meV_per_atom": 9, "magnetic_order": "antiferromagnetic"}, "notes_on_the_results": {"notes": ["The remaining notes are on the crystal's structure and ground state.", "In its magnetic order, a distortion strains the crystal by up to 1.1% and shifts atoms by up to 0.09 Å, which is averaged out in the structure that is given."]}, "run_times": {"this_property": ["Our DFT code, r²SCAN+rVV10 single point with Bader charges (12 atoms, 288 k-points, spin-polarised): 3.0 min on 16 vCPUs (Intel Xeon)."]}}